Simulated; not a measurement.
{"formula": "YAg3F6", "space_group": "R-3c", "property": "relaxed structure and formation energy", "method": {"name": "r²SCAN", "program": "dft", "known_error": "On oxides and halides in our tests, it missed measured formation enthalpies by 0.07 eV per atom and volumes by 1% on average. Its competing phases and elements may have used any of our builds. Put on one zero, their energies agreed within 0.13 meV per atom in nine of ten, but about one magnetic run in fifty ended in another state."}, "notes": ["DFT took every step of the relaxation. No distortion of lower symmetry was looked for, except any that an order of spins or orbitals brings, so the crystal may be unstable against one.", "The hull is built from a list of measured and predicted phases of these elements, in the same method. Most of those were relaxed by a learned potential and then loosely by DFT, which in a few left the potential's cell as it was.", "In our tests the cohesive energies of 22 transition metals missed by 0.4 eV per atom on average, and a compound carries its elements' errors in proportion.", "The formation energy is relative to fcc Ag, hcp Y (ferromagnetic in r²SCAN, unlike the real metal; the moments lower that metal by about 40 meV per Y atom) and F₂ molecules.", "Our list of phases has no other structure of this formula, so none was compared.", "r²SCAN puts Cu's and Ag's filled d levels too high, so such a compound's gap is typically 1 to 2 eV too narrow, and can close."], "caution": "Some of these results are doubtful; see the notes after them.", "structure": {"cell": {"a": 10.989, "c": 9.246}, "sites": [["Ag", "18e", 0.3159, 0, 0.25], ["Y", "6b", 0, 0, 0], ["F", "36f", 0.1039, 0.1968, 0.381]], "relaxed_in": "r²SCAN", "before_relaxation": {"source": "a calculated one from the Alexandria database", "space_group": "R-3c", "cell": {"a": 10.48, "c": 12.4}, "sites": [["Ag", "18e", 0.2855, 0, 0.25], ["Y", "6b", 0, 0, 0], ["F", "36f", 0.086, 0.2017, 0.4024]]}}, "values": {"formation_energy_eV_per_atom": -2.382, "energy_above_hull_meV_per_atom": 113, "cohesive_energy_eV_per_atom": 4.18, "band_gap_eV": 2.13, "gap_is_direct": false, "least_direct_gap_eV": 2.25, "density_g_per_cm3": 5.43, "volume_Å3_per_atom": 16.12, "magnetic_order": "none", "dimensions_of_bonding": 3, "is_polar": false, "nearest_neighbours_Å": {"Y–F": 2.17, "Ag–F": 2.25}, "neighbours": {"Ag": "4 F (2 at 2.25 and 2 at 2.44 Å) and 2 Ag at 3.10 Å [AgF₄, with angles of 71, 80, 128 and 158°]", "Y": "6 F at 2.17 Å [YF₆ octahedron, angles 83 to 97°]", "F": "1 Y at 2.17 Å and 2 Ag at 2.25 and 2.44 Å"}, "shortest_distances_of_other_pairs_Å": {"Ag–Y": 3.84}, "lowest_mixture_of_other_formulas": [{"formula": "YAgF4", "space_group": "Pnma", "share_of_atoms": 0.6, "formation_energy_eV_per_atom": -3.386, "structure_is_by_analogy": true}, {"formula": "AgF", "space_group": "P6_3/mmc", "share_of_atoms": 0.4, "formation_energy_eV_per_atom": -1.159, "structure_is_from": "our own calculations"}], "energy_above_that_mixture_meV_per_atom": 113}, "notes_on_the_results": {"notes": ["The crystal's relaxation moved far from the starting structure.", "Through its 4 F, Ag shares edges with 2 Ag, and corners with 4 Y. Through its 6 F, Y shares corners with 12 Ag.", "Started from a learned potential's guess instead, DFT relaxes the crystal into another form, which isn't clearly lower.", "The AgF in the mixture lies 20 meV per atom below a measured form, which is in space group Fm-3m (COD 9008598).", "No moments survive from a start with parallel spins.", "The band gap is indirect, from a point near k = (0.08, 0.92, 0.39) to Γ. The least direct gap lies at Γ. Here k is in the reciprocal axes of the conventional cell."]}, "run_times": {"relaxation_and_ground_state": ["The learned potential PET-MAD, first guess at the structure, which DFT may not use (20 atoms): 21 s on 4 vCPUs (AMD EPYC).", "r²SCAN single point, 4 runs (20 atoms): from 17 s (32 k-points, spin-polarised) to 22 s (144 k-points) on 4 vCPUs (AMD EPYC), summing to 75 s.", "r²SCAN relaxation, 4 runs (20 atoms): from 12 s (3×3×3 k-mesh, 2 steps) to 33 s (32 k-points, 11 steps) on 4 vCPUs (AMD EPYC), summing to 84 s.", "r²SCAN relaxation (20 atoms, 54 k-points, 2 steps): 6 s on 16 vCPUs (AMD EPYC).", "r²SCAN single point with band energies (20 atoms, 54 k-points, bands at 40 k-points): 8 s on 16 vCPUs (AMD EPYC).", "r²SCAN single point with band energies (20 atoms, 54 k-points, bands at 10 k-points): 12 s on 4 vCPUs (AMD EPYC).", "Together these used 17 vCPU-minutes."]}}